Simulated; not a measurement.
{"formula": "Rb2KRhH6", "space_group": "Fm-3m", "property": "refractive index and optical absorption", "method": {"name": "r²SCAN by independent particles, moved to HSE06's gap, without excitons, local fields, phonons or spin–orbit coupling", "program": "dft", "known_error": "In our tests on 54 crystals with direct gaps over 1.2 eV, it missed the refractive index measured below the gap by 3% on average, while Abbe numbers were about a quarter too high, and absorption near the edge was often only half the measured."}, "notes": ["If this gap lies between the filled and the empty d levels of Rh, excitations within that shell can absorb light far below it.", "The onsets share the error of HSE06's gap. In our tests on 13 compounds of Ru, Rh or Os without moments, to which it gave under 2.3 eV, HSE06's gap was always wider than the measured one, by 0.35 eV on average.", "The remaining notes are on the crystal's structure and ground state.", "The gap in r²SCAN is typically 20 to 30% too narrow, by our tests."], "caution": "Some of these results are doubtful; see the notes after them.", "values": {"refractive_index_at_long_wavelengths": 1.79, "electronic_permittivity": 3.22, "refractive_index_at_589_nm": 1.84, "abbe_number": 27, "onset_of_direct_absorption_at_1_per_μm_eV": 5.12, "onset_above_band_gap_eV": 0.67, "onset_of_direct_absorption_at_10_per_μm_eV": 5.43, "direct_absorption_at_589_nm_per_μm": 0, "efficiency_of_an_ideal_solar_cell_0.5_μm_thick_by_direct_absorption_percent": 0.0}, "structure": {"cell": {"a": 8.55}, "sites": [["Rb", "8c", 0.25, 0.25, 0.25], ["K", "4a", 0, 0, 0], ["Rh", "4b", 0.5, 0.5, 0.5], ["H", "24e", 0.3047, 0, 0]], "relaxed_in": "r²SCAN", "starting_structure": "a calculated one from the Alexandria database"}, "ground_state": {"method": "r²SCAN", "program": "dft", "energy_above_hull_meV_per_atom": 0, "magnetic_order": "none"}, "notes_on_the_results": {"notes": ["Every transition is moved up by 1.17 eV, which makes the least direct gap 4.46 eV, as in HSE06. That is also its band gap, to within 0.02 eV.", "The transition across r²SCAN's least direct gap, at X, is forbidden or nearly so: its Kane energy 2|p|²/m is under 0.01 eV. The first transition at that point whose mean Kane energy is 1 eV or more lies 0.67 eV higher.", "Direct absorption that is under 1 per μm, but can still matter in a thick piece, begins at the least direct gap of 4.46 eV.", "Up to 11 eV, the mean ε₂, smoothed by 0.1 eV, has peaks of 8.2 at 6.9 eV and 2.7 at 8.6 eV.", "Spin–orbit coupling, which is left out, narrows the least direct gap by 0.12 eV, and may move the onsets by as much."]}, "run_times": {"this_property": ["HSE06 single point with band energies (10 atoms, 3×3×3 k-mesh, bands at 3 k-points): 7 s on 16 vCPUs (AMD EPYC).", "r²SCAN single point with independent-particle optics (10 atoms, 5×5×5 k-mesh, 63 bands, k·p interpolation between the k-points): 17 s on 4 vCPUs (AMD EPYC).", "r²SCAN single point with independent-particle optics (10 atoms, 5×5×5 k-mesh, 1 k-point for the optics, 22 empty bands): 6 s on 4 vCPUs (AMD EPYC).", "Together these used 3.4 vCPU-minutes."]}}